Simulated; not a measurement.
{"material": "amorphous SiO₂/largely crystalline HfO₂ with an oxide layer of 75% Sn and 25% Al", "family": "dipole layers between amorphous silica and largely crystalline hafnia", "design": {"dopant": "Sn", "codopant": "Al", "share": 25}, "added_cations_1e14_per_cm2": {"Al": 1.81, "Sn": 5.44}, "method": "Learned potentials made this structure. NEP89 quenched the two films, and PET-MAD relaxed them, and then, with every mass set to 25 u, melted the middle of the stack at 5000 K, held it at 3200 K for 4.5 ps, cooled it to 1400 K in 9 ps and then to 100 K, and relaxed it. r²SCAN at 500 eV (PAW, Γ point, dipole correction) then relaxed it for up to 12 steps, towards 0.12 eV/Å. Atoms tagged 0 stayed where the potentials put them, and those tagged 2 moved as one body. The undoped stacks' and crystalline oxides' values were calculated beforehand in the DFT code, with the same PAW files. A threshold shift is the vacuum step of a blank, which is the same stack with a layer of HfO₂, less this stack's.", "check_against_measurements": "This method missed its check: for six elements, differences between mean shifts were 0.32 V off, where 0.25 was allowed and predicting no change gives 0.44. That supports a large change's direction, and not its size. The other quantities are unchecked. Measured with Al alone, in other stacks: +40 mV for each 10¹⁴/cm² (Suarez-Segovia et al., IEEE Electron Device Letters), and +0.12 V for 0.56 nm of its oxide (Zheng et al., IEEE Transactions on Electron Devices, 2022). No measured shift was compared for Sn.", "limits": "There is no silicon channel, gate metal or fixed charge, and the layer was put at the interface by hand. The potentials have no explicit long-range electrostatics. PET-MAD's energies favour large dipoles more than r²SCAN's do, so it probably exaggerates differences between layers. The slab's free faces can set its gap. The melt's height is fixed by an assumed volume for each oxide, which the added thickness mostly repeats.", "note": "This is one small glass. Its step scatters from glass to glass by 0.6 to 1.2 V, depending on the layer, so only the mean of many is a prediction. A state's shares are as the DFT code divides it among the atoms, and another division would give other shares.", "zero_of_the_shifts": "The blank only adds HfO₂ to HfO₂, which should shift nothing, yet its vacuum step lies 0.26 ± 0.05 V from that of the stack with no layer, for an unknown cause. So the zero of these shifts is unsure by about that much, and those from the blank were mostly more negative than the measured ones.", "threshold_shift_of_all_cells_V": {"mean": 0.015, "standard_error": 0.067, "cells": 117, "mean_from_the_stack_with_no_layer": 0.282}, "r2SCAN": {"vacuum_step_hafnia_less_silica_eV": 0.597, "slab_gap_eV": 1.216, "highest_filled_state_shares": {"Si": 0.0, "O": 0.96, "Hf": 0.04, "Sn": 0.0, "Al": 0.0}, "lowest_empty_state_shares": {"Si": 0.03, "O": 0.59, "Hf": 0.03, "Sn": 0.35, "Al": 0.01}, "threshold_shift_V": -2.07, "largest_force_left_eV_per_angstrom": 0.117, "dopants": {"Al": {"effective_coordination_number": 3.91, "oxygen_bond_angstrom": 1.771, "share_of_its_oxygens_on_Si": 0.0, "share_of_its_oxygens_on_Hf": 0.86}, "Sn": {"effective_coordination_number": 4.84, "oxygen_bond_angstrom": 2.018, "share_of_its_oxygens_on_Si": 0.45, "share_of_its_oxygens_on_Hf": 0.41}}, "Si_O_Si_bridges": 43, "oxygens_on_one_Si": 10, "O_O_bonds": 0}, "structure_from_the_learned_potentials": {"cell_angstrom": [10.5, 10.5, 29.0], "elements": "Si Si O O O O O Si O O Si O O O Si O O O Si O O Si Si O O O O Si O O O O Si O Si O Si O Si O O O O O Si O Si Si Si O O Si Si O O O O O O Si O O O O O Si O Si Si O Si O O O O Hf O Hf Hf Hf O O O O O O Hf Hf Hf O O O Hf Hf Hf O O O O O Hf O O O O Hf Hf O O Hf O Hf O O O Hf Hf O O O Hf Hf O O Hf O Hf Hf O Hf O Hf O O O O O O O O O O O O O O Sn Sn O O O Sn Al O O O O O O Sn O O O Sn Al Sn O", "tags": "00011101010000001100100100011011000111101101111110000000010110110001011022212212211211211212211211212222111122221212121212111122212211111111222211111111111111111111111", "positions_angstrom": [[7.484, 8.54, 6.081], [7.099, 0.85, 6.069], [1.597, 6.34, 5.738], [2.926, 0.666, 14.982], [4.8, 4.177, 11.786], [7.582, 8.478, 10.526], [4.735, 9.194, 8.747], [3.107, 9.046, 11.688], [6.748, 2.186, 5.203], [3.984, 1.955, 12.935], [2.865, 2.581, 6.206], [6.34, 3.605, 7.313], [8.898, 7.745, 6.127], [1.711, 3.65, 5.769], [1.023, 4.974, 6.38], [5.766, 0.5, 6.969], [1.243, 1.952, 13.421], [1.09, 2.507, 18.085], [5.43, 6.338, 5.844], [4.28, 2.982, 5.566], [6.429, 2.181, 11.631], [6.027, 9.98, 8.219], [9.657, 0.68, 7.899], [9.986, 4.643, 9.677], [5.428, 6.012, 7.459], [2.886, 7.628, 7.695], [1.308, 4.886, 7.982], [1.796, 10.431, 16.053], [4.714, 6.632, 10.737], [9.919, 5.189, 6.188], [6.749, 0.223, 9.446], [4.28, 6.997, 14.044], [6.574, 5.019, 8.096], [10.076, 2.051, 8.694], [5.82, 3.424, 5.772], [1.484, 2.943, 10.086], [4.837, 2.541, 11.661], [1.33, 6.463, 15.057], [1.214, 6.647, 11.829], [6.456, 7.503, 5.415], [4.018, 2.13, 10.301], [1.181, 6.578, 10.237], [7.07, 8.876, 7.629], [4.272, 9.124, 16.545], [4.828, 5.069, 10.406], [6.277, 4.817, 9.666], [8.026, 1.882, 11.82], [2.626, 1.153, 13.356], [8.038, 9.98, 10.125], [3.097, 2.569, 7.805], [2.08, 8.963, 5.609], [1.762, 10.338, 6.44], [2.645, 7.499, 6.091], [8.332, 1.097, 7.089], [2.472, 10.2, 7.883], [7.482, 9.965, 5.269], [10.321, 6.966, 8.139], [2.646, 8.945, 10.145], [4.007, 6.961, 5.401], [0.468, 5.78, 9.05], [2.494, 10.35, 12.424], [2.395, 1.121, 5.685], [9.294, 10.087, 9.077], [3.592, 4.541, 9.5], [0.201, 0.15, 6.769], [9.241, 6.435, 7.018], [7.943, 5.784, 7.709], [10.338, 3.061, 9.911], [3.154, 8.936, 8.617], [8.304, 0.329, 11.477], [2.972, 3.028, 9.371], [5.884, 4.93, 5.117], [5.81, 4.152, 21.867], [5.813, 7.653, 21.86], [8.338, 0.659, 22.061], [7.686, 7.738, 19.407], [8.335, 7.657, 22.058], [4.554, 0.652, 23.444], [0.944, 7.59, 19.727], [9.804, 4.155, 23.456], [3.084, 7.649, 22.051], [5.848, 4.729, 18.129], [0.483, 5.297, 17.993], [0.563, 0.665, 21.863], [7.151, 6.532, 12.604], [4.893, 7.513, 19.116], [4.555, 4.15, 23.45], [1.978, 5.837, 16.962], [4.903, 0.644, 15.972], [5.844, 2.404, 23.824], [9.224, 2.698, 11.06], [0.56, 4.153, 21.873], [9.804, 7.656, 23.445], [4.759, 4.039, 16.488], [7.523, 4.018, 19.191], [3.404, 2.398, 23.879], [7.121, 9.434, 20.232], [2.139, 9.178, 20.051], [0.596, 9.407, 23.807], [9.466, 3.43, 19.294], [1.972, 9.403, 22.34], [0.562, 7.651, 21.862], [3.088, 0.656, 22.054], [3.405, 9.4, 23.865], [10.009, 9.943, 13.699], [9.652, 2.034, 17.526], [2.886, 1.646, 18.714], [7.422, 8.344, 17.607], [8.654, 5.91, 23.878], [9.807, 0.656, 23.448], [5.815, 0.663, 21.865], [1.968, 2.403, 22.353], [5.693, 2.543, 15.382], [5.843, 9.404, 23.812], [8.647, 0.738, 18.601], [7.22, 5.905, 22.349], [7.514, 9.542, 16.029], [8.335, 4.156, 22.07], [4.438, 0.287, 19.176], [3.405, 5.905, 23.876], [3.65, 8.99, 18.622], [7.222, 9.407, 22.348], [6.918, 4.8, 15.19], [4.373, 6.302, 16.643], [6.754, 0.606, 19.28], [8.96, 7.788, 15.175], [4.553, 7.65, 23.439], [1.968, 5.9, 22.352], [8.657, 9.406, 23.876], [0.846, 4.036, 19.607], [0.594, 5.907, 23.824], [7.22, 2.406, 22.355], [2.377, 0.002, 17.564], [7.456, 5.838, 20.051], [6.408, 7.889, 15.252], [6.345, 0.294, 17.306], [2.223, 2.644, 20.261], [10.367, 7.057, 12.628], [8.469, 0.886, 15.779], [9.695, 3.039, 15.49], [8.656, 2.405, 23.883], [5.844, 5.904, 23.816], [0.596, 2.402, 23.827], [3.084, 4.152, 22.067], [3.074, 4.395, 15.405], [1.668, 5.824, 20.26], [0.215, 8.171, 14.261], [2.852, 5.707, 13.94], [3.269, 4.762, 18.177], [1.553, 8.974, 15.487], [2.274, 7.798, 12.374], [6.074, 7.779, 11.572], [4.72, 7.685, 15.605], [1.878, 5.236, 12.333], [2.174, 7.542, 18.006], [8.343, 2.148, 13.407], [6.853, 2.427, 20.102], [4.707, 9.127, 11.94], [7.835, 3.133, 17.358], [10.061, 1.312, 14.349], [9.606, 7.842, 19.258], [4.085, 2.308, 17.279], [0.48, 0.839, 16.132], [7.68, 2.89, 15.317], [4.607, 5.964, 18.428], [7.558, 6.521, 14.494], [6.135, 10.344, 14.773]]}, "structure_after_r2SCAN": {"cell_angstrom": [10.5, 10.5, 29.0], "elements": "Si Si O O O O O Si O O Si O O O Si O O O Si O O Si Si O O O O Si O O O O Si O Si O Si O Si O O O O O Si O Si Si Si O O Si Si O O O O O O Si O O O O O Si O Si Si O Si O O O O Hf O Hf Hf Hf O O O O O O Hf Hf Hf O O O Hf Hf Hf O O O O O Hf O O O O Hf Hf O O Hf O Hf O O O Hf Hf O O O Hf Hf O O Hf O Hf Hf O Hf O Hf O O O O O O O O O O O O O O Sn Sn O O O Sn Al O O O O O O Sn O O O Sn Al Sn O", "tags": "00011101010000001100100100011011000111101101111110000000010110110001011022212212211211211212211211212222111122221212121212111122212211111111222211111111111111111111111", "positions_angstrom": [[7.484, 8.54, 6.081], [7.099, 0.85, 6.069], [1.597, 6.34, 5.738], [3.607, 0.532, 14.876], [4.967, 4.163, 11.824], [7.572, 8.462, 10.594], [4.735, 9.194, 8.747], [3.302, 8.992, 11.651], [6.748, 2.186, 5.203], [4.502, 1.808, 12.861], [2.865, 2.581, 6.206], [6.34, 3.605, 7.313], [8.898, 7.745, 6.127], [1.711, 3.65, 5.769], [1.023, 4.974, 6.38], [5.766, 0.5, 6.969], [1.82, 1.924, 13.441], [1.909, 2.272, 18.037], [5.43, 6.338, 5.844], [4.28, 2.982, 5.566], [6.793, 2.304, 11.589], [6.027, 9.98, 8.219], [9.657, 0.68, 7.899], [10.068, 4.604, 9.699], [5.428, 6.012, 7.459], [2.886, 7.628, 7.695], [1.308, 4.886, 7.982], [2.534, 10.29, 15.967], [4.854, 6.597, 10.858], [9.919, 5.189, 6.188], [6.77, 0.2, 9.451], [4.999, 6.94, 13.731], [6.574, 5.019, 8.096], [10.076, 2.051, 8.694], [5.82, 3.424, 5.772], [1.631, 2.891, 10.051], [5.185, 2.53, 11.592], [2.174, 6.339, 14.849], [1.469, 6.473, 11.846], [6.456, 7.503, 5.415], [4.274, 2.185, 10.253], [1.24, 6.526, 10.265], [7.07, 8.876, 7.629], [5.14, 8.954, 16.324], [4.92, 5.071, 10.432], [6.334, 4.791, 9.661], [8.341, 1.823, 11.865], [3.152, 1.06, 13.338], [8.051, 9.924, 10.133], [3.097, 2.569, 7.805], [2.08, 8.963, 5.609], [1.762, 10.338, 6.44], [2.645, 7.499, 6.091], [8.332, 1.097, 7.089], [2.472, 10.2, 7.883], [7.482, 9.965, 5.269], [10.321, 6.966, 8.139], [2.695, 8.88, 10.155], [4.007, 6.961, 5.401], [0.486, 5.783, 9.062], [2.785, 10.327, 12.373], [2.395, 1.121, 5.685], [9.286, 10.056, 9.037], [3.681, 4.555, 9.52], [0.201, 0.15, 6.769], [9.241, 6.435, 7.018], [7.943, 5.784, 7.709], [10.494, 3.031, 9.893], [3.154, 8.936, 8.617], [8.454, 0.278, 11.445], [3.12, 3.022, 9.375], [5.884, 4.93, 5.117], [6.874, 4.056, 21.678], [6.876, 7.556, 21.672], [9.401, 0.563, 21.872], [8.631, 7.643, 19.183], [9.398, 7.561, 21.869], [5.617, 0.556, 23.256], [1.862, 7.515, 19.582], [10.867, 4.059, 23.267], [4.147, 7.553, 21.862], [6.681, 4.583, 17.978], [1.352, 5.113, 17.78], [1.626, 0.569, 21.674], [7.635, 6.354, 12.407], [5.741, 7.37, 18.948], [5.618, 4.054, 23.261], [2.8, 5.753, 16.77], [5.669, 0.532, 15.877], [6.907, 2.308, 23.635], [9.539, 2.631, 11.128], [1.623, 4.056, 21.684], [10.867, 7.559, 23.256], [5.518, 3.908, 16.367], [8.368, 3.932, 19.081], [4.468, 2.302, 23.69], [8.098, 9.316, 20.048], [3.093, 9.086, 19.868], [1.659, 9.311, 23.618], [10.328, 3.345, 19.148], [3.035, 9.307, 22.151], [1.625, 7.555, 21.674], [4.151, 0.559, 21.865], [4.468, 9.304, 23.676], [10.619, 9.759, 13.643], [10.446, 1.9, 17.461], [3.713, 1.459, 18.628], [8.157, 8.155, 17.39], [9.717, 5.814, 23.689], [10.87, 0.56, 23.259], [6.878, 0.566, 21.676], [3.031, 2.306, 22.164], [6.487, 2.461, 15.308], [6.907, 9.307, 23.623], [9.436, 0.613, 18.476], [8.283, 5.809, 22.161], [8.248, 9.428, 15.861], [9.399, 4.06, 21.881], [5.324, 0.143, 19.027], [4.469, 5.809, 23.687], [4.554, 8.842, 18.424], [8.286, 9.311, 22.159], [7.866, 4.764, 14.952], [5.309, 6.172, 16.384], [7.534, 0.485, 19.213], [9.762, 7.617, 15.194], [5.616, 7.554, 23.251], [3.031, 5.804, 22.163], [9.72, 9.31, 23.687], [1.738, 3.919, 19.459], [1.658, 5.811, 23.635], [8.283, 2.31, 22.166], [3.253, -0.16, 17.4], [8.44, 5.768, 19.873], [7.238, 7.813, 14.811], [7.116, 0.158, 17.178], [3.229, 2.633, 20.082], [10.682, 6.698, 12.81], [9.21, 0.752, 15.72], [10.461, 2.895, 15.362], [9.719, 2.309, 23.695], [6.907, 5.808, 23.628], [1.659, 2.306, 23.638], [4.148, 4.055, 21.878], [3.917, 4.287, 15.147], [2.587, 5.729, 20.043], [0.956, 8.036, 14.224], [3.61, 5.528, 13.664], [4.118, 4.692, 17.92], [2.309, 8.829, 15.401], [2.403, 7.782, 12.396], [6.253, 7.622, 11.863], [5.599, 7.554, 15.351], [2.395, 5.184, 12.18], [3.057, 7.423, 17.83], [8.82, 1.97, 13.41], [7.793, 2.304, 19.967], [4.89, 9.043, 11.884], [8.656, 3.042, 17.262], [10.679, 1.136, 14.3], [10.548, 7.778, 19.005], [4.821, 2.185, 17.157], [1.2, 0.652, 16.063], [8.458, 2.865, 15.259], [5.489, 5.865, 18.196], [8.517, 6.435, 14.157], [6.868, 10.283, 14.62]]}, "run_times": ["melt and quench of 2 cells with the learned potential PET-MAD, 64 runs (167 atoms): 3,048 to 6,376 s each on 4 vCPUs (AMD EPYC, Intel Xeon).", "r²SCAN relaxation, 128 runs (167 atoms): 121 to 1,069 s each on 16 vCPUs (AMD EPYC, Intel Xeon).", "HSE06 single point, 2 runs (167 atoms): 649 to 962 s each on 16 vCPUs (Intel Xeon)."]}